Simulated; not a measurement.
{"formula": "Ti2Pt2Zn", "space_group": "P4/mbm", "property": "plasma frequency and Fermi velocity", "method": {"name": "r²SCAN", "program": "The DFT code and BoltzTraP2 26.3.1", "known_error": "In our tests on 28 metals, its plasma frequencies missed the measured ones by 13% in the median and were mostly too high, most of all in the magnets Fe and FeSn, at 1.7 and 2.6 times the measured."}, "notes": ["BoltzTraP2 interpolated the bands from 140 irreducible k-points. The sums over the Fermi surface are at 300 K, without spin–orbit coupling. The plasma frequency is Drude's, unscreened. All electrons are taken to have one mean free path λ, which isn't calculated. Correlations that make electrons heavier are left out."], "values": {"plasma_frequency_eV": 3.83, "rms_fermi_velocity_1e5_m_per_s": 4.74, "resistivity_times_mean_free_path_1e-16_ohm_m2": 17.0, "lowest_plasma_frequency_eV": 2.57, "highest_plasma_frequency_eV": 5.54, "resistivity_times_mean_free_path_along_best_axis_1e-16_ohm_m2": 8.99, "resistivity_times_mean_free_path_along_worst_axis_1e-16_ohm_m2": 30.7}, "structure": {"cell": {"a": 7.281, "c": 3.052}, "sites": [["Ti", "4g", 0.1672, 0.6672, 0], ["Pt", "4h", 0.3664, 0.8664, 0.5], ["Zn", "2b", 0, 0, 0.5]], "relaxed_in": "r²SCAN", "starting_structure": "a calculated one from the Alexandria database"}, "ground_state": {"method": "r²SCAN", "program": "dft", "energy_above_hull_meV_per_atom": 91, "magnetic_order": "none"}, "notes_on_the_results": {"notes": ["The plasma frequency is 2.57 eV in the ab plane and 5.54 along c, with a root mean square of 3.83. On their own k-mesh, these sums have 0.40 states per eV and atom at the Fermi level.", "The resistivity times λ is 30.7 × 10⁻¹⁶ Ω m² in the ab plane and 8.99 along c, with a harmonic mean of 17.0."]}, "run_times": {"this_property": ["r²SCAN single point with band energies (10 atoms, 256 k-points, bands at 60 k-points): 25 s on 4 vCPUs (AMD EPYC).", "r²SCAN single point with band energies, 2 runs (10 atoms, 256 k-points): 9 s (bands at 140 k-points) and 13 s (bands at 320 k-points) on 16 vCPUs (AMD EPYC).", "BoltzTraP2, band interpolation and Boltzmann transport, 2 runs (10 atoms, 9 bands): 4 s (60 irreducible k-points) and 4 s (140 irreducible k-points) on 4 vCPUs (Intel Xeon).", "Together these used 8.1 vCPU-minutes."]}}